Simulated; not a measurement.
{"formula": "YMn2P2", "space_group": "I4/mmm", "property": "relaxed structure and formation energy", "method": {"name": "r²SCAN", "program": "our DFT code", "known_error": "On magnetic metals in our tests, it missed measured formation enthalpies by 0.08 eV per atom and volumes by 2% on average. Its competing phases and elements may have used any of our builds. Put on one zero, their energies agreed within 0.13 meV per atom in nine of ten, but about one magnetic run in fifty ended in another state."}, "notes": ["A learned potential took the relaxation's first steps, and DFT finished it. No distortion of lower symmetry was looked for, except any that an order of spins or orbitals brings, so the crystal may be unstable against one.", "The hull is built from a list of measured and predicted phases of these elements, in the same method. Most of those were relaxed by a learned potential and then loosely by DFT, which in a few left the potential's cell as it was.", "In our tests the cohesive energies of 22 transition metals missed by 0.4 eV per atom on average, and a compound carries its elements' errors in proportion.", "The states at the Fermi level are averaged over about 0.1 eV.", "Our list of phases has no other structure of this formula, so none was compared.", "A non-collinear magnetic order, of which none was calculated, may be lower.", "r²SCAN can give a metal moments that are too large, or that the real one lacks, and can choose the wrong order."], "caution": "Some of these results are doubtful; see the notes after them.", "structure": {"cell": {"a": 3.79, "c": 11.211}, "sites": [["Y", "2a", 0, 0, 0], ["Mn", "4d", 0, 0.5, 0.25], ["P", "4e", 0, 0, 0.3736]], "relaxed_in": "r²SCAN", "before_relaxation": {"source": "a calculated one from the Alexandria database", "space_group": "I4/mmm", "cell": {"a": 3.87, "c": 9.673}, "sites": [["Y", "2a", 0, 0, 0], ["Mn", "4d", 0, 0.5, 0.25], ["P", "4e", 0, 0, 0.3663]]}}, "values": {"formation_energy_eV_per_atom": -0.929, "energy_above_hull_meV_per_atom": 152, "cohesive_energy_eV_per_atom": 4.4, "band_gap_eV": 0.0, "states_at_fermi_level_per_eV_per_atom": 0.54, "unenhanced_sommerfeld_coefficient_mJ_per_K2_per_mol_of_atoms": 1.27, "density_g_per_cm3": 5.38, "volume_Å3_per_atom": 16.1, "magnetic_order": "antiferromagnetic", "kind_of_order_is_decided_in_this_method": true, "net_moment_μB_per_formula_unit": 0.0, "dimensions_of_bonding": 3, "is_polar": false, "nearest_neighbours_Å": {"Mn–P": 2.35, "Y–P": 3.03}, "neighbours": {"Y": "8 P at 3.03 Å and 8 Mn at 3.38 Å [distorted YP₈ cube]", "Mn": "4 P at 2.35 Å, 4 Mn at 2.68 Å and 4 Y at 3.38 Å [MnP₄ tetrahedron]", "P": "4 Mn at 2.35 Å and 4 Y at 3.03 Å"}, "shortest_distances_of_other_pairs_Å": {"Y–Y": 3.79}, "lowest_mixture_of_other_formulas": [{"formula": "Mn2P", "space_group": "Pnma", "share_of_atoms": 0.6, "formation_energy_eV_per_atom": -0.553, "structure_is_by_analogy": true}, {"formula": "YP", "space_group": "Fm-3m", "share_of_atoms": 0.4, "formation_energy_eV_per_atom": -1.872, "structure_is_from": "the Materials Project"}], "energy_above_that_mixture_meV_per_atom": 152}, "repeats": [{"of": "relaxation and ground state", "report": ["VASP relaxed YMn₂P₂ again in r²SCAN, from our DFT code's structure but with its own starting spins, with VASP's own PAW files and energies of the elements. Our DFT code's values are in brackets.", "It has space group I4/mmm, with a = 3.788 Å (3.790 Å), c = 11.276 Å (11.211 Å).", "Formation energy: −0.924 eV per atom (−0.929).", "Volume: 16.18 Å³ per atom (16.10).", "Gap: 0.00 eV (0.00).", "Net moment: 0.00 μB per formula unit (0.00).", "Largest site moment: 2.92 μB (2.89).", "Magnetism: antiferromagnetic, with no net moment. Spins are opposed in half of the Mn–Mn pairs at 2.68 Å and in half at 3.79 Å. The spins form (101) layers 1.8 Å apart, two up and two down. The moments within atomic spheres, whose radii are about 0.4 of each atom's shortest bond and so grow with it, are Y ±0.03, Mn ±2.92 μB.", "This is the lowest state found from 23 collinear starts. On one structure close to the final one, rougher runs with fewer k-points give the states these energies in meV per Mn, by the share of Mn–Mn pairs that are opposed: this order (half at 2.68 Å, half at 3.79 Å and half at 5.64 Å), −87; half at 2.68 Å, all at 3.79 Å and all at 5.64 Å, −57; all at 2.68 Å, none at 3.79 Å and none at 5.64 Å, −52; half at 2.68 Å, all at 3.79 Å and none at 5.64 Å, −21; parallel, 0. With each relaxed and with the full k-points, this state lies 22 meV per Mn below parallel spins. The list leaves out further states, from −1.0 up.", "By our own fit to the orders' energies, the couplings compete. So a non-collinear order, which this search leaves out, may be lower.", "This order strains the crystal by up to 2.8% and shifts atoms by up to 0.07 Å, which is averaged out in the structure above."], "run_times": {"this_calculation": ["The learned potential PET-OMat, finite-difference Hessian to precondition DFT's relaxation, 12 runs: from 8 s (5 atoms) to 12 s (10 atoms) on 4 vCPUs (AMD EPYC), summing to 2.1 min."]}}], "notes_on_the_results": {"notes": ["Through its 8 P, Y shares faces with 4 Y, edges with 4 Y and 8 Mn, and corners with 16 Mn. Through its 4 P, Mn shares edges with 4 Y and 4 Mn, and corners with 8 Y and 4 Mn (Mn–P–Mn 108°).", "The formation energy is relative to hcp Y (ferromagnetic in r²SCAN, unlike the real metal; the moments lower that metal by about 40 meV per Y atom), antiferromagnetic δ-Mn (lower in r²SCAN than its usual form) and black P (measured enthalpies usually start from red P or else from white P, which lies higher).", "The Mn₂P in the mixture lies 18 meV per atom below a measured form, which is in space group P-62m (COD 1539073).", "In its magnetic order, a distortion strains the crystal by up to 2.6% and shifts atoms by up to 0.06 Å, which is averaged out in the structure that is given."]}, "run_times": {"relaxation_and_ground_state": ["The learned potential PET-OMat, first guess at the structure, which DFT may not use (5 atoms): 8 s on 4 vCPUs (AMD EPYC).", "Our DFT code, r²SCAN single point, 25 runs: from 6 s (5 atoms, 147 k-points, spin-polarised) to 31 s (10 atoms, 288 k-points, spin-polarised, light settings) on 4 vCPUs (AMD EPYC), summing to 6.2 min.", "Our DFT code, r²SCAN single point, 9 runs (spin-polarised): from 9 s (10 atoms, 588 k-points) to 17 s (10 atoms, 640 k-points) on 16 vCPUs (AMD EPYC), summing to 1.7 min.", "Our DFT code, r²SCAN relaxation, 4 runs (5 atoms, 512 k-points): from 9 s (2 steps) to 20 s (spin-polarised, 9 steps) on 4 vCPUs (AMD EPYC), summing to 53 s.", "Our DFT code, r²SCAN relaxation, 6 runs (spin-polarised): from 10 s (5 atoms, 1,200 k-points, 5 steps) to 36 s (10 atoms, 240 k-points, 15 steps) on 16 vCPUs (AMD EPYC), summing to 1.8 min.", "Our DFT code, r²SCAN single point with band energies (10 atoms, 648 k-points, bands at 429 k-points, spin-polarised): 27 s on 16 vCPUs (AMD EPYC).", "Together these used 92 vCPU-minutes."]}}